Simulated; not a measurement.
{"material": "amorphous Nb₂O₅ on monolayer MoSe₂", "family": "amorphous insulators on monolayer channels", "design": {"channel": "MoSe2", "host": "Nb", "guest": null, "share": 0.2, "nitrogen": 0}, "what": "one periodic stack of amorphous Nb₂O₅ and monolayer MoSe₂, with two interfaces", "formula": "Mo12Nb34H8O89Se24", "method": "A stack is periodic, with one perfect trigonal prismatic sheet of 12 formula units between the two faces of a film of the insulator. The film was melted and quenched alone by the learned potential PET-MAD, with every mass set to 25 u, and four hydrogens on each face, which extra anions balance (two H₂O in an oxide). Restraints kept it within 21 Å, the anions apart, and each hydrogen on an anion near its face. That potential, with D3's dispersion, laid the sheet on the film and set the stack's height. Then r²SCAN+rVV10 relaxed its atoms for up to about eight steps at Γ, and r²SCAN at one other k-point lined up the sheet and the film's middle by the potentials at their atoms. The insulator's edges are medians over 6 cells of the glass alone, which PET-MAD quenched and r²SCAN relaxed. They are from PBE0 with 1/ε∞ of exact exchange, in one snapshot of PET-MAD's zero-point and 300 K vibrations. The sheet is cut from the 2H crystal, as r²SCAN+rVV10 relaxes that. Its edges are the free sheet's in HSE06, each moved as spin–orbit coupling moves r²SCAN's. The code is our DFT code, but for the crystal, the spin–orbit shifts and the glass's ε∞, which are VASP's.", "check_against_measurements": {"summary": "This method failed its check, against 20 barriers for holes by photoemission on MoS₂ and WS₂ of one or more layers. A change of insulator was 1.31 eV off (root mean square), where 0.5 was allowed and predicting no change gives 1.28. The values were 1.0 eV off, and the worst, one each of TiO₂ and ZnO, 2.5 eV. Three changes of channel on silica were 0.95 eV off, against 0.57. Six conduction edges by internal photoemission were from 0.4 eV too low to 1.4 eV too high. These figures are from before hydrogen was tethered to the anions in the melt. The channel's gap, which the barrier for electrons subtracts, is unchecked, as are the density, the permittivity and the bonds.", "properties": {}}, "caveats": ["The barriers rest on the dipoles of the film's faces, which the potential and the assumed amount of hydrogen set, and the standard errors leave that out. The potential feels no long-range field, and nothing keeps a film unpolarised. So a stack's barriers are for the film's middle, between faces whose own can differ by 2 eV. An insulator that is grown on a sheet may meet it quite differently, and its screening of the sheet's gap isn't included.", "A stack has a gap if r²SCAN gives it over 0.3 eV at its one k-point. The others are averaged in, and the mean is unsound if they are the majority.", "By our own rule, a cell is partly crystallised if its cations' strongest Bragg peak is over half a perfect crystal's. Glassy ones have 0.15 to 0.4 of it, and some lie between.", "The hybrid's gaps of these glasses can miss those of real films by about 2 eV either way. Silica's is 9.9 eV against a measured 8.9 (Afanas'ev and Stesmans, 2000).", "The quick quench leaves defects in some films, such as molecules of water, or silicon with under four anions."], "this_stack": {"electron_barrier_ev": -0.143, "hole_barrier_ev": 3.612, "r2scan_gap_at_one_k_point_ev": 1.079}, "mean_of_all_stacks": {"electron_barrier_ev": -0.175, "hole_barrier_ev": 3.644, "percent_with_a_gap": 100.0}, "partly_crystallised": false, "strongest_bragg_peak_of_the_cations": 0.222, "closest_pair_across_without_hydrogen": {"atoms": "Se–O", "angstrom": 2.95}, "hydrogens_on_no_anion": 0, "oxygens_with_two_or_more_hydrogens": 0, "quench_ps": 15.0, "structure_from_learned_potential": {"lattice_angstrom": [[11.46, 0.0, 0.0], [-5.73, 9.924, 0.0], [0.0, 0.0, 26.437]], "sites_fractional": [["Mo", 0.1658, 0.6874, 0.0567], ["Se", 0.8329, 0.3545, 0.995], ["Se", 0.8333, 0.3536, 0.1201], ["Mo", 0.3342, 0.0209, 0.0576], ["Se", 0.9982, 0.6903, 0.9963], ["Se", 0.0007, 0.6873, 0.1208], ["Mo", 0.1664, 0.1874, 0.0578], ["Se", 0.8341, 0.8544, 0.9955], ["Se", 0.8317, 0.8543, 0.1211], ["Mo", 0.3334, 0.5207, 0.0568], ["Se", 0.9999, 0.1868, 0.9948], ["Se", 0.0007, 0.1881, 0.1204], ["Mo", 0.5004, 0.8535, 0.0568], ["Se", 0.1659, 0.5203, 0.9942], ["Se", 0.1664, 0.5212, 0.1188], ["Mo", 0.5002, 0.3536, 0.0571], ["Se", 0.1659, 0.0194, 0.9964], ["Se", 0.1688, 0.0226, 0.1211], ["Mo", 0.6666, 0.688, 0.0577], ["Se", 0.3328, 0.3529, 0.9945], ["Se", 0.3341, 0.3547, 0.1191], ["Mo", 0.8338, 0.0207, 0.0578], ["Se", 0.5008, 0.6871, 0.9943], ["Se", 0.4984, 0.6867, 0.1197], ["Mo", 0.6665, 0.187, 0.0575], ["Se", 0.3332, 0.8542, 0.9942], ["Se", 0.3334, 0.853, 0.1185], ["Mo", 0.8332, 0.5212, 0.0579], ["Se", 0.5004, 0.1868, 0.9947], ["Se", 0.4997, 0.1874, 0.1201], ["Mo", 0.999, 0.8548, 0.0591], ["Se", 0.6673, 0.5214, 0.995], ["Se", 0.6655, 0.5204, 0.1201], ["Mo", 0.9996, 0.3534, 0.0571], ["Se", 0.6681, 0.0213, 0.9948], ["Se", 0.6657, 0.0199, 0.1198], ["O", 0.6406, 0.5696, 0.5724], ["O", 0.7838, 0.5997, 0.4794], ["Nb", 0.415, 0.3835, 0.4341], ["Nb", 0.4169, 0.1756, 0.5254], ["O", 0.0603, 0.5169, 0.4992], ["O", 0.5154, 0.9868, 0.2972], ["O", 0.6533, 0.9342, 0.7382], ["O", 0.2424, 0.2931, 0.8316], ["O", 0.2497, 0.2401, 0.7228], ["Nb", 0.5981, 0.2355, 0.648], ["O", 0.0191, 0.7773, 0.5546], ["O", 0.1407, 0.2933, 0.6294], ["O", 0.5981, 0.4736, 0.4049], ["O", 0.5309, 0.3447, 0.487], ["O", 0.8596, 0.7462, 0.3879], ["O", 0.2115, 0.2429, 0.234], ["Nb", 0.2066, 0.6084, 0.7404], ["O", 0.5442, 0.2202, 0.5794], ["O", 0.9677, 0.6278, 0.3225], ["O", 0.111, 0.5176, 0.3961], ["O", 0.1378, 0.4272, 0.784], ["Nb", 0.2549, 0.6759, 0.6172], ["O", 0.8691, 0.485, 0.8097], ["O", 0.1285, 0.6426, 0.7975], ["Nb", 0.7398, 0.9252, 0.5405], ["O", 0.8044, 0.3084, 0.6271], ["O", 0.5335, 0.5756, 0.4782], ["O", 0.0185, 0.1558, 0.4229], ["Nb", 0.0037, 0.811, 0.3347], ["O", 0.3196, 0.4418, 0.306], ["O", 0.7549, 0.8379, 0.4685], ["O", 0.8347, 0.8189, 0.5622], ["O", 0.2664, 0.7721, 0.5668], ["Nb", 0.8153, 0.6438, 0.5488], ["O", 0.4574, 0.0707, 0.4869], ["Nb", 0.9295, 0.4099, 0.5439], ["O", 0.7683, 0.0164, 0.6015], ["O", 0.7556, 0.629, 0.742], ["O", 0.0788, 0.9703, 0.4772], ["Nb", 0.2307, 0.5652, 0.4591], ["O", 0.2487, 0.0604, 0.5561], ["O", 0.2993, 0.7231, 0.2319], ["O", 0.42, 0.1758, 0.6714], ["O", 0.2912, 0.2231, 0.4777], ["O", 0.0082, 0.5791, 0.8983], ["O", 0.3286, 0.9775, 0.2188], ["Nb", 0.8409, 0.0338, 0.7367], ["Nb", 0.0456, 0.9422, 0.8273], ["O", 0.9764, 0.4579, 0.7175], ["Nb", 0.7031, 0.395, 0.4421], ["O", 0.8858, 0.2944, 0.3353], ["O", 0.94, 0.9981, 0.7902], ["O", 0.8547, 0.1889, 0.7751], ["O", 0.3067, 0.2509, 0.3848], ["O", 0.6015, 0.0933, 0.679], ["O", 0.1796, 0.6904, 0.6839], ["O", 0.4271, 0.8265, 0.6514], ["O", 0.9172, 0.1378, 0.6804], ["Nb", 0.3478, 0.0014, 0.2839], ["O", 0.0601, 0.1855, 0.3252], ["Nb", 0.7097, 0.6948, 0.4288], ["O", 0.3153, 0.4689, 0.4258], ["O", 0.0421, 0.031, 0.6145], ["Nb", 0.9469, 0.366, 0.8007], ["Nb", 0.4857, 0.9138, 0.7108], ["Nb", 0.9666, 0.1407, 0.6072], ["O", 0.3289, 0.7346, 0.4508], ["O", 0.0838, 0.0617, 0.8835], ["O", 0.6075, 0.2259, 0.4138], ["O", 0.9633, 0.2738, 0.5587], ["O", 0.8493, 0.4651, 0.3994], ["O", 0.2687, 0.4902, 0.7062], ["O", 0.6026, 0.724, 0.38], ["O", 0.1059, 0.9821, 0.3748], ["Nb", 0.9039, 0.153, 0.3646], ["O", 0.9345, 0.8512, 0.2851], ["O", 0.2089, 0.0469, 0.7902], ["O", 0.626, 0.8162, 0.2739], ["O", 0.5747, 0.7631, 0.5554], ["O", 0.5501, 0.3126, 0.7659], ["O", 0.3632, 0.5844, 0.613], ["O", 0.1031, 0.499, 0.2899], ["O", 0.3755, 0.9791, 0.7365], ["O", 0.3047, 0.5348, 0.5197], ["O", 0.7721, 0.9935, 0.3418], ["O", 0.1254, 0.9411, 0.6931], ["O", 0.3814, 0.7455, 0.7524], ["O", 0.7915, 0.1521, 0.4221], ["Nb", 0.9848, 0.4848, 0.3485], ["Nb", 0.9079, 0.4791, 0.6573], ["O", 0.0096, 0.7876, 0.7728], ["O", 0.5422, 0.938, 0.3962], ["Nb", 0.5661, 0.835, 0.3395], ["O", 0.9562, 0.3401, 0.865], ["O", 0.6583, 0.008, 0.5037], ["O", 0.8522, 0.8854, 0.7004], ["Nb", 0.5898, 0.4601, 0.7338], ["O", 0.3911, 0.7058, 0.3249], ["O", 0.9432, 0.0518, 0.5354], ["O", 0.387, 0.3904, 0.5788], ["Nb", 0.2802, 0.5783, 0.2713], ["Nb", 0.9183, 0.7706, 0.7124], ["O", 0.8529, 0.5147, 0.5776], ["O", 0.0608, 0.5184, 0.6104], ["O", 0.4599, 0.4946, 0.7744], ["Nb", 0.4778, 0.5743, 0.5451], ["Nb", 0.6144, 0.0703, 0.4439], ["O", 0.301, 0.4983, 0.2116], ["Nb", 0.241, 0.2559, 0.2993], ["Nb", 0.2743, 0.0704, 0.7216], ["Nb", 0.321, 0.4131, 0.6414], ["O", 0.1586, 0.8516, 0.8554], ["Nb", 0.9911, 0.6568, 0.8383], ["Nb", 0.2777, 0.3754, 0.7689], ["O", 0.7008, 0.4115, 0.6799], ["O", 0.4773, 0.4409, 0.6771], ["O", 0.3492, 0.1619, 0.298], ["Nb", 0.1441, 0.1032, 0.4266], ["Nb", 0.0513, 0.9508, 0.5496], ["O", 0.9176, 0.7679, 0.8591], ["O", 0.7789, 0.3423, 0.4979], ["O", 0.92, 0.6581, 0.6617], ["O", 0.1943, 0.8652, 0.3133], ["H", 0.7213, 0.8514, 0.2681], ["H", 0.5645, 0.9988, 0.266], ["H", 0.3052, 0.803, 0.2167], ["H", 0.2763, 0.4026, 0.2148], ["H", 0.1857, 0.2224, 0.8556], ["H", 0.1103, 0.0504, 0.9172], ["H", 0.2426, 0.8799, 0.838], ["H", 0.9896, 0.485, 0.8964]]}, "structure_after_r2scan": {"lattice_angstrom": [[11.46, 0.0, 0.0], [-5.73, 9.924, 0.0], [0.0, 0.0, 26.437]], "sites_fractional": [["Mo", 0.1763, 0.7063, 0.0565], ["Se", 0.8431, 0.3733, 0.9945], ["Se", 0.8443, 0.373, 0.12], ["Mo", 0.3454, 0.0398, 0.0577], ["Se", 0.0094, 0.7096, 0.9954], ["Se", 0.0112, 0.7062, 0.1208], ["Mo", 0.1773, 0.2074, 0.0576], ["Se", 0.8447, 0.8736, 0.9949], ["Se", 0.8424, 0.873, 0.121], ["Mo", 0.3441, 0.54, 0.0566], ["Se", 0.0106, 0.2059, 0.9943], ["Se", 0.0111, 0.2077, 0.1205], ["Mo", 0.5113, 0.8723, 0.0565], ["Se", 0.1768, 0.5397, 0.9937], ["Se", 0.1765, 0.5399, 0.1189], ["Mo", 0.511, 0.3726, 0.0568], ["Se", 0.1772, 0.0391, 0.9965], ["Se", 0.1789, 0.0414, 0.1209], ["Mo", 0.6772, 0.7064, 0.0573], ["Se", 0.3437, 0.3725, 0.994], ["Se", 0.3454, 0.3743, 0.1192], ["Mo", 0.8445, 0.0403, 0.0576], ["Se", 0.5115, 0.7061, 0.9938], ["Se", 0.5097, 0.7056, 0.1199], ["Mo", 0.677, 0.2063, 0.0573], ["Se", 0.3443, 0.8732, 0.9939], ["Se", 0.3445, 0.8708, 0.1189], ["Mo", 0.8442, 0.5405, 0.0575], ["Se", 0.5108, 0.2057, 0.9943], ["Se", 0.5111, 0.2067, 0.1204], ["Mo", 0.0098, 0.8734, 0.0588], ["Se", 0.678, 0.5402, 0.9943], ["Se", 0.6769, 0.5394, 0.1201], ["Mo", 0.0103, 0.3727, 0.0567], ["Se", 0.6787, 0.0404, 0.9943], ["Se", 0.6765, 0.0391, 0.1201], ["O", 0.635, 0.5623, 0.5726], ["O", 0.776, 0.5892, 0.4804], ["Nb", 0.4087, 0.3795, 0.435], ["Nb", 0.4102, 0.1721, 0.5257], ["O", 0.0496, 0.5056, 0.5005], ["O", 0.509, 0.9818, 0.2991], ["O", 0.6551, 0.9332, 0.7397], ["O", 0.2432, 0.2787, 0.8269], ["O", 0.2531, 0.2389, 0.7163], ["Nb", 0.5995, 0.228, 0.6455], ["O", 0.0148, 0.7688, 0.55], ["O", 0.1344, 0.289, 0.6284], ["O", 0.5934, 0.4715, 0.4057], ["O", 0.524, 0.34, 0.4872], ["O", 0.8527, 0.7396, 0.3898], ["O", 0.2133, 0.2507, 0.2336], ["Nb", 0.2061, 0.5994, 0.7398], ["O", 0.5424, 0.2169, 0.5782], ["O", 0.9556, 0.6203, 0.3238], ["O", 0.1019, 0.5074, 0.397], ["O", 0.143, 0.4202, 0.7823], ["Nb", 0.2515, 0.6586, 0.6164], ["O", 0.8588, 0.4771, 0.8113], ["O", 0.1081, 0.6113, 0.7966], ["Nb", 0.7332, 0.9153, 0.5416], ["O", 0.805, 0.3021, 0.6236], ["O", 0.5258, 0.5687, 0.4795], ["O", 0.015, 0.1567, 0.4228], ["Nb", 0.9927, 0.8053, 0.3336], ["O", 0.3151, 0.4412, 0.3076], ["O", 0.7492, 0.8259, 0.4728], ["O", 0.8324, 0.8115, 0.5659], ["O", 0.2675, 0.764, 0.5688], ["Nb", 0.8107, 0.6366, 0.5493], ["O", 0.4519, 0.0674, 0.488], ["Nb", 0.918, 0.3947, 0.5444], ["O", 0.7656, 0.0057, 0.6035], ["O", 0.7586, 0.6204, 0.7408], ["O", 0.0741, 0.9694, 0.4773], ["Nb", 0.2207, 0.5584, 0.4604], ["O", 0.243, 0.0547, 0.5563], ["O", 0.302, 0.7365, 0.2411], ["O", 0.4242, 0.1722, 0.6699], ["O", 0.2847, 0.2193, 0.4781], ["O", 0.0061, 0.5818, 0.8982], ["O", 0.3328, 0.9917, 0.2182], ["Nb", 0.844, 0.0349, 0.7391], ["Nb", 0.0523, 0.9415, 0.8274], ["O", 0.9707, 0.4474, 0.7165], ["Nb", 0.6987, 0.3912, 0.4428], ["O", 0.8774, 0.2908, 0.3342], ["O", 0.9509, 0.0011, 0.7901], ["O", 0.8629, 0.1907, 0.7761], ["O", 0.3006, 0.2478, 0.3854], ["O", 0.5979, 0.0806, 0.6746], ["O", 0.1758, 0.6762, 0.6826], ["O", 0.4258, 0.807, 0.653], ["O", 0.9173, 0.1312, 0.6816], ["Nb", 0.3406, 0.9965, 0.2829], ["O", 0.0551, 0.1828, 0.324], ["Nb", 0.7022, 0.6875, 0.4292], ["O", 0.3083, 0.464, 0.4277], ["O", 0.0413, 0.0264, 0.6145], ["Nb", 0.9532, 0.3725, 0.8011], ["Nb", 0.4878, 0.9058, 0.7095], ["Nb", 0.9624, 0.1321, 0.6072], ["O", 0.3142, 0.7277, 0.4517], ["O", 0.0983, 0.0587, 0.8834], ["O", 0.5989, 0.2214, 0.4143], ["O", 0.9564, 0.261, 0.5568], ["O", 0.8438, 0.4587, 0.4009], ["O", 0.2705, 0.4845, 0.7049], ["O", 0.5995, 0.7261, 0.3827], ["O", 0.093, 0.9762, 0.3748], ["Nb", 0.9008, 0.1527, 0.3635], ["O", 0.9143, 0.8423, 0.2864], ["O", 0.2147, 0.0417, 0.787], ["O", 0.6157, 0.8061, 0.2772], ["O", 0.5683, 0.7541, 0.557], ["O", 0.5442, 0.3039, 0.7638], ["O", 0.3623, 0.5689, 0.6142], ["O", 0.1004, 0.4988, 0.2912], ["O", 0.3755, 0.9711, 0.7316], ["O", 0.2996, 0.5335, 0.5216], ["O", 0.7659, 0.9933, 0.3428], ["O", 0.126, 0.934, 0.6909], ["O", 0.3746, 0.7394, 0.7545], ["O", 0.79, 0.1531, 0.4226], ["Nb", 0.9801, 0.4805, 0.348], ["Nb", 0.9063, 0.474, 0.6568], ["O", 0.0106, 0.7827, 0.7713], ["O", 0.5414, 0.9384, 0.3997], ["Nb", 0.5585, 0.8344, 0.3414], ["O", 0.9698, 0.3489, 0.8645], ["O", 0.659, 0.006, 0.5059], ["O", 0.8516, 0.8802, 0.7029], ["Nb", 0.5908, 0.4549, 0.7328], ["O", 0.3824, 0.7035, 0.3315], ["O", 0.9378, 0.0428, 0.5357], ["O", 0.3798, 0.3752, 0.5788], ["Nb", 0.28, 0.5802, 0.2749], ["Nb", 0.9195, 0.767, 0.7116], ["O", 0.8484, 0.5075, 0.5771], ["O", 0.0571, 0.5073, 0.6091], ["O", 0.4605, 0.4902, 0.7726], ["Nb", 0.471, 0.5649, 0.5468], ["Nb", 0.6162, 0.0733, 0.4461], ["O", 0.3023, 0.5096, 0.2139], ["Nb", 0.2374, 0.2546, 0.2985], ["Nb", 0.2753, 0.0646, 0.7192], ["Nb", 0.3172, 0.3949, 0.6425], ["O", 0.1586, 0.8418, 0.8514], ["Nb", 0.9824, 0.6498, 0.8377], ["Nb", 0.2795, 0.3684, 0.7664], ["O", 0.7023, 0.402, 0.6793], ["O", 0.4848, 0.4398, 0.6751], ["O", 0.3397, 0.1559, 0.2994], ["Nb", 0.1382, 0.1009, 0.4254], ["Nb", 0.0452, 0.9429, 0.5485], ["O", 0.9185, 0.7691, 0.8572], ["O", 0.7661, 0.3273, 0.4984], ["O", 0.9195, 0.6522, 0.66], ["O", 0.1776, 0.8622, 0.3091], ["H", 0.7096, 0.8369, 0.2695], ["H", 0.5575, 0.9937, 0.2678], ["H", 0.3127, 0.7891, 0.2111], ["H", 0.278, 0.4133, 0.2143], ["H", 0.1927, 0.2217, 0.8556], ["H", 0.1245, 0.052, 0.9181], ["H", 0.2425, 0.866, 0.8347], ["H", 0.9953, 0.4906, 0.8989]]}, "definitions": "The barrier for holes is the channel's valence edge less the insulator's, and that for electrons is the insulator's conduction edge less the channel's. By our own rule, the glass's valence edge passes over one filled level for every 20 anions, which in oxides usually puts it 0.2 to 0.7 eV under the highest, and with nitrogen can put it further. Its conduction edge passes over up to as many empty levels that are spread over fewer than ten atoms.", "run_times": ["r²SCAN and HSE06 on the channel in our DFT code, 2 runs (3 to 12 atoms): 10 to 58 s each on 16 vCPUs (AMD EPYC).", "melt, quench and vibrations of the glass with PET-MAD, 6 runs (98 atoms): 1,696 to 1,790 s each on 4 vCPUs (Intel Xeon).", "r²SCAN relaxation of the glass in our DFT code, 6 runs (98 atoms): 217 to 749 s each on 16 vCPUs (AMD EPYC, Intel Xeon).", "levels of the glass in our DFT code, once with HSE06 and twice with dielectric-dependent PBE0, 6 runs (98 atoms): 242 to 459 s each on 16 vCPUs (AMD EPYC).", "melt and quench of the film with PET-MAD, 16 runs (131 atoms): 1,383 to 2,954 s each on 4 vCPUs (AMD EPYC, Intel Xeon).", "relaxation of the sheet on the film with PET-MAD and D3, 16 runs (167 atoms): 237 to 698 s each on 4 vCPUs (AMD EPYC, Intel Xeon).", "r²SCAN+rVV10 relaxation of the stack in our DFT code, 16 runs (167 atoms): 83 to 204 s each on 16 vCPUs (AMD EPYC, Intel Xeon)."]}